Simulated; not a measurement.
{"formula": "Na2NdBiS4", "space_group": "P2/m", "property": "effective masses", "method": {"name": "r²SCAN without spin–orbit coupling or phonons, as the bare bands' conductivity masses, averaged over each edge's carriers at 300 K", "program": "Our DFT code and BoltzTraP2 26.3.1", "known_error": "Without spin–orbit coupling, masses in compounds of Tl, Pb, Bi, Po or At can be far off, and in our tests on two lead chalcogenides were about four times the measured ones or more."}, "notes": ["A carrier's mass is the harmonic mean over directions.", "The distance to the next band is the least at one k-point, among the states within 0.1 eV of the edge.", "Spin–orbit coupling on its heavy atoms can change the masses markedly.", "Real 4f levels, which are left out, can lie within the gap, and then take the place of a band edge.", "Coordinates of k are in the reciprocal axes of the conventional cell.", "The remaining notes are on the crystal's structure and ground state.", "Nd is calculated as trivalent, with its 4f electrons held in the core, so their moment and levels are left out. Its PAW file is pslibrary's, regenerated with an added f projector that was set by agreement with VASP.", "Without spin–orbit coupling, the gap in r²SCAN of a compound of Pb, Bi or Po can be far wider than the real one, as it is in PbTe and Bi₂Te₃.", "With spin–orbit coupling a gap in r²SCAN is usually too narrow, so it needn't be nearer the real one than the gap without.", "The ground state's values with spin–orbit coupling are our DFT code's without it, plus the changes that VASP finds in r²SCAN, since our DFT code can't add it with our PAW files that hold 4f electrons in the core."], "caution": "The crystal's structure or ground state is in some doubt; see the notes after the results.", "structure": {"cell": {"a": 7.087, "b": 4.086, "c": 7.086, "beta": 109.43}, "sites": [["Na", "1a", 0, 0, 0], ["Na", "1e", 0.5, 0.5, 0], ["Nd", "1f", 0, 0.5, 0.5], ["Bi", "1g", 0.5, 0, 0.5], ["S", "2m", 0.2468, 0, 0.7361], ["S", "2n", 0.255, 0.5, 0.2623]], "relaxed_in": "r²SCAN", "starting_structure": "a calculated one from the Alexandria database"}, "values": {"electron_mass_mₑ": 0.41, "electron_masses_by_direction_mₑ": {"along b": 0.2, "at 14° from a": 0.74, "at 14° from the normal to the ab plane": 0.98}, "electron_density_of_states_mass_mₑ": 0.75, "effective_density_of_conduction_states_at_300_K_per_cm3": 1.6e+19, "conduction_bottom_at": "zone-boundary point k = (0.5, 0, 0)", "distance_to_the_next_conduction_band_eV": 0.34, "hole_mass_mₑ": 0.6, "hole_masses_by_direction_mₑ": {"at 9° from a": 0.28, "at 9° from the normal to the ab plane": 1.3, "along b": 1.6}, "hole_density_of_states_mass_mₑ": 0.78, "effective_density_of_valence_states_at_300_K_per_cm3": 1.7e+19, "valence_top_at": "zone-boundary point k = (0, 0.5, 0)", "distance_to_the_next_valence_band_eV": 0.8}, "ground_state": {"method": "r²SCAN", "program": "our DFT code", "energy_above_hull_meV_per_atom": 0, "magnetic_order_without_4f_moments": "none"}, "notes_on_the_results": {"notes": ["The remaining notes are on the crystal's structure and ground state.", "The ground state's band edges weren't searched for again with spin–orbit coupling, so its gap with that may be too wide."]}, "run_times": {"this_property": ["Our DFT code, r²SCAN single point with band energies, 2 runs (8 atoms, 54 k-points): 7 s (bands at 22 k-points) and 13 s (bands at 78 k-points) on 4 vCPUs (Intel Xeon).", "Our DFT code, r²SCAN single point with band energies, 4 runs (8 atoms, 54 k-points): from 6 s (bands at 283 k-points) to 11 s (bands at 320 k-points) on 16 vCPUs (Intel Xeon), summing to 32 s.", "BoltzTraP2, band interpolation and Boltzmann transport (8 atoms, 3 bands, 599 irreducible k-points): 22 s on 4 vCPUs (AMD EPYC).", "Together these used 11 vCPU-minutes."]}}